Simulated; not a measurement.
{"formula": "Mn3F8·12H2O", "space_group": "P-1", "property": "band gap", "method": {"name": "HSE06, without phonons or spin–orbit coupling", "program": "dft", "known_error": "In our tests on 44 magnetic insulators of 3d metals, HSE06 missed the measured gap, mostly an edge of absorption, by 0.7 eV on average, and was usually too wide."}, "notes": ["Excitations within a partly filled d shell can absorb light far below this gap.", "Coordinates of k are in the reciprocal axes of the conventional cell.", "The remaining notes are on the crystal's structure and ground state.", "r²SCAN+U+rVV10 can choose the wrong magnetic order, or give one to a crystal that really has none."], "caution": "The crystal's structure or ground state is in some doubt; see the notes after the results.", "values": {"band_gap_eV": 2.8, "gap_type": "direct", "valence_top_at": "zone-boundary point k = (0, 0, 0.5)", "conduction_bottom_at": "zone-boundary point k = (0, 0, 0.5)", "least_direct_gap_eV": 2.8, "sizes_of_the_largest_moments_within_atomic_spheres_μB": {"Mn": 4.26}}, "structure": {"cell": {"a": 6.074, "b": 8.843, "c": 9.198, "alpha": 109.81, "beta": 102, "gamma": 108.95}, "sites": [["Mn", "1a", 0, 0, 0], ["Mn", "2i", 0.1467, 0.6919, 0.3773], ["O", "2i", 0.0435, 0.943, 0.7618], ["O", "2i", 0.1778, 0.2883, 0.0657], ["O", "2i", 0.2317, 0.4231, 0.6228], ["O", "2i", 0.3439, 0.0016, 0.1098], ["O", "2i", 0.417, 0.7033, 0.0251], ["O", "2i", 0.4803, 0.2187, 0.6533], ["H", "2i", 0.0201, 0.0066, 0.3074], ["H", "2i", 0.0974, 0.3234, 0.987], ["H", "2i", 0.1179, 0.8715, 0.7033], ["H", "2i", 0.1868, 0.365, 0.1754], ["H", "2i", 0.2376, 0.4552, 0.5316], ["H", "2i", 0.2648, 0.594, 0.956], ["H", "2i", 0.3269, 0.3524, 0.6241], ["H", "2i", 0.3558, 0.0967, 0.5786], ["H", "2i", 0.3814, 0.8979, 0.0709], ["H", "2i", 0.4663, 0.0859, 0.2199], ["H", "2i", 0.4585, 0.304, 0.0263], ["H", "2i", 0.4968, 0.7608, 0.2306], ["F", "2i", -0.0059, 0.3943, 0.8499], ["F", "2i", 0.1356, 0.909, 0.4122], ["F", "2i", 0.1751, 0.4819, 0.3515], ["F", "2i", 0.2892, 0.7789, 0.6037]], "relaxed_in": "r²SCAN+U+rVV10 (U = 1.7 eV on Mn)", "starting_structure": "a calculated one from the Materials Project"}, "ground_state": {"method": "r²SCAN+U+rVV10", "program": "dft", "energy_above_hull_meV_per_atom": 0, "band_gap_eV": 1.32, "magnetic_order": "ferromagnetic", "kind_of_order_is_decided_in_this_method": false}, "notes_on_the_results": {"notes": ["Both edges belong to the majority spin.", "The conduction bands are as low at the zone-boundary point k = (0, 0.5, −0.5), to within 0.01 eV.", "The remaining notes are on the crystal's structure and ground state.", "The magnetic order is undecided, since the lowest states are too close to rank with confidence."]}, "run_times": {"this_property": ["HSE06 single point with band energies (47 atoms, 24 k-points, bands at 6 k-points, spin-polarised): 71 s on 16 vCPUs (AMD EPYC)."]}}